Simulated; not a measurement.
{"formula": "LaAuO", "space_group": "P4/nmm", "property": "point defect", "of": {"defect": "N on O's site"}, "method": {"name": "r²SCAN supercell at one k-point, searched from several starting structures in PBEsol, relaxed in VASP, given its energies by single points in our DFT code, corrected for its size, and set against HSE06's band edges", "program": "VASP 6.6.1 for the supercells' structures, with our DFT code for their energies, our DFT code for the band edges and the permittivity, and pydefect 0.10.1 for the correction", "known_error": "Twenty-four acceptors' levels were 0.26 eV from measured ones on average, and mostly too deep; formation energies were 0.5 eV off for Schottky and Frenkel pairs, nearly all in halides, and a like calculation of neutral oxygen vacancies was 0.8 eV off. All those tests but the oxygen vacancies' had VASP's energies for the supercells, and not our DFT code's. The cells weren't relaxed again in our DFT code, which would usually change the energies only slightly."}, "notes": ["Charges from +1 to −1 were calculated, in a supercell of 48 atoms whose images lie 11.1 Å apart. There, at one mean-value k-point, away from Γ, VASP relaxed nine defect structures with PBEsol, and then, with r²SCAN, the best at each charge that the defect held. A relaxation stops, often at its first step in the second functional, once it is predicted to gain under 4 meV more in the first or 8 meV in the second, and that gain is counted. One that runs out of steps may have up to 50 meV left. The size correction (after Kumagai and Oba) uses a static permittivity of 19 to 27 by axis.", "N₂ and O₂ are taken as no richer than at 1000 K and 1 bar, and all else is at 0 K.", "Only the nearest neighbours are listed, so longer bonds may be left out."], "caution": "Some of these results are doubtful; see the notes after them.", "structure": {"origin_choice": 2, "cell": {"a": 4.05, "c": 7.562}, "sites": [["La", "2c", 0.25, 0.25, 0.1633], ["Au", "2c", 0.25, 0.25, 0.587], ["O", "2a", 0.75, 0.25, 0]], "relaxed_in": "r²SCAN", "starting_structure": "a calculated one, made by putting other elements into a structure from the Materials Project or the Crystallography Open Database and relaxing it with the learned potential PET-OMat"}, "values": {"host_band_gap_eV": 0.38, "stable_charges": [0, -1], "further_charges_may_be_stable": true, "transition_levels": [{"charges": "0/-1", "above_valence_band_eV": null, "below_conduction_band_eV": null}], "formation_energy_with_fermi_level_at_valence_band_top_eV": {"0": null, "-1": 1.17}, "formation_energy_with_fermi_level_in_mid_gap_eV": 0.98, "growth_for_these_energies": {"favours_the_defect": "most", "chemical_potentials_from_elements_at_0_K_eV": {"N": -1.03, "O": -4.83}, "in_equilibrium_with": ["N₂ gas at 1000 K and 1 bar", "solid LaAu₃ from our own calculations", "solid LaN from our own calculations"]}}, "ground_state": {"method": "r²SCAN", "program": "our DFT code", "energy_above_hull_meV_per_atom": 0, "magnetic_order": "none"}, "notes_on_the_results": {"notes": ["The perfect crystal gains by a distortion that a defect or a carrier set off in another calculation, so it is probably unstable at 0 K, and these numbers are for the undistorted form.", "Aligned by the mean electrostatic potential, HSE06's valence-band top lies 0.01 eV below r²SCAN's, and its conduction-band bottom 0.12 eV below r²SCAN's, whose gap is 0.49 eV with the supercell's settings. These values leave out spin–orbit coupling, which narrows the ground state's gap by 0.04 eV. Unless it is said below, a deep level stays put while those edges move, so its depth changes by that edge's shift.", "The formation energies and levels are from single points in our DFT code with r²SCAN, at the same k-point, on the structures that VASP relaxed: the perfect cell's and the defect's at charges of +1 and −1. The elements' energies are our DFT code's too, as the chemical potentials are. The structures, the spins, the orbitals that decide which states count and the band masses are VASP's. So are r²SCAN's own gap and band edges above.", "The level (0/−1) isn't settled: at a charge of 0, not every starting structure settled in the search for a distortion that traps its hole. It isn't known whether the defect can turn positive.", "At a charge of −1, it has 4 La at 2.33 Å and 4 O at 2.90 Å, where O had 4 La at 2.37 Å and 4 O at 2.86 Å.", "Much of the conduction-band bottom lies on La, whose 4f levels r²SCAN misplaces, so the defect's levels are less sure than usual.", "These further numbers aren't settled. With a calculated band mass of 0.57 free-electron masses, a hydrogen-like model would bind the hole at a charge of 0 by roughly 0.014 eV.", "These numbers aren't settled, and are only for information. With the Fermi level at the valence-band top, the formation energy came out at 1.15 eV or less at a charge of 0. A bound isn't a run's energy, but that of the next charge with a weakly bound carrier added.", "With the Fermi level at the valence-band top, the formation energy is 3.00 eV at a charge of +1. By these runs that charge is never stable, and in a larger cell the defect may not keep it.", "The remaining notes are on the crystal's structure and ground state.", "In r²SCAN, a gap as narrow as this crystal's is often half the real one, or less."]}, "run_times": {"this_property": ["Our DFT code, r²SCAN single point (6 atoms, 64 k-points): 5 s on 4 vCPUs (Intel Xeon 6975P-C).", "Our DFT code, HSE06 single point with band energies (6 atoms, 128 k-points, bands at 3 k-points): 47 s on 16 vCPUs (AMD EPYC).", "Our DFT code, r²SCAN single point with band energies (6 atoms, 144 k-points, bands at 4 k-points): 7 s on 4 vCPUs (AMD EPYC).", "Our DFT code, r²SCAN DFPT Γ-point phonons, permittivity and Born charges with their ground state (6 atoms, 192 k-points, 1,183-point k-mesh for the density and further k-points of its own for the field's response): 78 s on 4 vCPUs (Intel Xeon 6975P-C).", "pydefect, finite-size charge corrections, 8 runs: 2 to 3 s each on 4 vCPUs (AMD EPYC), summing to 17 s.", "Our DFT code, r²SCAN single point, 3 runs (48 atoms, 1 k-point): from 42 s (charged cell) to 87 s on 4 vCPUs (Intel Xeon), summing to 2.9 min.", "Its runs, timed or not, include those on the perfect crystal, and any on an element, but not those behind its hull of competing phases."]}}